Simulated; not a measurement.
{"step": "Pt(CH2)(CH3)(cod)* → Pt(CH3)(cod)* + CH2*", "abbreviations": {"cod": "1,5-cyclooctadiene, C8H12"}, "face": "PtSi(011)", "about": "Part of a network of reactions for the thermal atomic layer deposition of PtSi on itself. The slab was cut from the crystal at rev-vdW-DF2's lattice (a = 5.657, b = 3.626, c = 5.967 Å), and is 8.2 Å thick, with its lowest 50% of atoms held and Si outermost. In rev-vdW-DF2 it had the lowest surface energy of 37 endings of 9 low-index faces that aren't polar, each in its smallest cell, at chemical potentials midway between those of the film's equilibria with its two neighbouring solids. In rev-vdW-DF2's tests of this slab with Cl, CO and an adatom, a finer k-mesh than the energies' moved an energy of adsorption by up to 0.02 eV (1.4%), and more held layers by 0.11 eV (9.7%), where the percentages are of those energies' mean size.", "method": "Plane-wave PAW DFT in our DFT code. rev-vdW-DF2 made the structures and vibrations, from starts that learned potentials proposed, and r²SCAN+rVV10, optB88-vdW and RPBE are single points on those structures. optB88-vdW is close kin to rev-vdW-DF2, so their agreement shows little, and RPBE has no dispersion, so it binds large fragments too weakly. A star marks what is adsorbed. Each fragment is alone in its cell on a clean face, where a film that grows is crowded and rough. Energies are electronic, with no zero-point energy unless they say so. The slab is Pt48Si48, with its lowest 48 atoms held, in a cell of 1.58 nm² by 27.5 Å, with a dipole correction. Its k-mesh is 2×2 shifted for structures and 2×2 shifted for energies, which are extrapolated from a Gaussian smearing of 0.2 eV. Each energy had a search for lower electronic states. rev-vdW-DF2's also tested for a magnet, and the other methods have spin only where it found one. Wavenumbers are with the slab held still, so by the reduced mass the stretch of a bond to one of its atoms is too low, by up to about half where that atom is much the lighter. Reactants and products are each at their lowest found, and apart, from runs that aren't among those timed here. Atoms count as bonded within 1.22 times the sum of their covalent radii plus 0.1 Å, and hollows of different stacking aren't told apart.", "search": "The learned potential PET-MAD began 18 scans and 40 guesses with the bonds half made, and refined the lowest, which it also tried at 24 other places. Another learned potential climbed from 32 copies of the lowest tops. DFT tried 3 of the lowest paths, and a lower one may exist. Moves between sites and conformers are taken to be faster than the step. One calculator jumped between all these structures, which is the likely cause of any warning on its trajectory's energy.", "known_errors": ["Against 15 barriers of small molecules on Ru, Rh, Ir and NiAl, derived from measurements (three are those of functionals that match molecular beams, one of them RPBE), the mean absolute error was 0.41 eV (46% of the mean size) in rev-vdW-DF2, 0.50 (55%) in r²SCAN+rVV10, 0.35 (39%) in optB88-vdW and 0.16 (18%) in RPBE. On average rev-vdW-DF2 put the 7 from the gas 0.56 eV (77%) too low, the 5 splittings on the surface 0.29 eV (31%) too low and the 3 recombinations 0.28 eV (22%) too high. In rev-vdW-DF2, 29 differences between them of over 0.2 eV (0.87 on average) were 58% off, and 86% had the right sign. So rev-vdW-DF2 missed our pass mark (0.2 eV and 25%, with differences under 50% off and 85% right in sign). RPBE met it. Trends between faces are barely tested. No measured case had a halogen, a precursor or a large ligand, or was on Mo or a silicide.", "In all 26 whole reactions that were checked against tabulated enthalpies (of metal halides, carbonyls and RuO₄), all four methods put the way from the gaseous precursor to the film too far uphill, by a mean 1.6 to 1.9 eV a molecule (47% to 57% of the mean size). Their spread doesn't show this error, and how it's shared among the steps is unknown.", "A random 162 steps were searched again on PET-MAD alone, about three times as hard and from another seed. In rev-vdW-DF2 its top was over 0.1 eV lower (about 14% of a typical barrier) in 24, and that much higher in 11. Only 10 of the lower ones were converged saddles that lead to the products, and those were at most 0.5 eV lower.", "As a test of the program alone, VASP made r²SCAN+rVV10 single points on the same structures for 1099 steps of smaller fragments without spin. Its barriers differed from our DFT code's by a mean 0.004 eV (0.6% of their mean size), and by at most 0.03."], "outcome": "The top is a saddle that was converged on DFT's forces, with a negative curvature along its mode. DFT relaxations from its two sides gave the structures before and after it. Those could stop at 0.05 eV/Å, so either may be a shelf and no true minimum.", "top_above_the_reactants_eV": {"rev-vdW-DF2": 1.01, "r²SCAN+rVV10": 1.15, "optB88-vdW": 0.96, "RPBE": 0.85, "range": "0.30 eV, 30% of their mean size (0.19 eV without RPBE)"}, "reaction_energy_eV": {"rev-vdW-DF2": 0.23, "r²SCAN+rVV10": 0.31, "optB88-vdW": 0.21, "RPBE": 0.02, "range": "0.29 eV, 151% of their mean size (0.10 eV without RPBE)", "signs": "too near zero to tell"}, "rates": {"about": "By transition-state theory, at kT/h over the highest in free energy of the top and the two sides, with no tunnelling, diffusion or count of equivalent paths. Where two fragments meet, a constant is per site, and is to be multiplied by both coverages. The adsorbate's atoms vibrate harmonically on a rigid slab, with imaginary modes and those under 50 cm⁻¹ raised to that, which understates the entropy of what is loosely bound.", "°C": [200, 300, 400], "forward": {"rev-vdW-DF2_zero_point_change_to_the_top_eV": -0.06, "rev-vdW-DF2_prefactor_over_the_top_at_300_°C_per_s": "1.7e+13", "log10_rate_constant_per_s": {"rev-vdW-DF2": [3.0, 4.8, 6.1], "r²SCAN+rVV10": [1.6, 3.6, 5.1], "optB88-vdW": [3.5, 5.3, 6.5], "RPBE": [4.8, 6.3, 7.4], "range": [3.2, 2.7, 2.3], "range_without_RPBE": [1.9, 1.7, 1.4]}}, "backward": {"rev-vdW-DF2_zero_point_change_to_the_top_eV": -0.07, "rev-vdW-DF2_prefactor_over_the_top_at_300_°C_per_s": "9.1e+12", "log10_rate_constant_per_s": {"rev-vdW-DF2": [5.2, 6.6, 7.6], "r²SCAN+rVV10": [4.7, 6.2, 7.3], "optB88-vdW": [5.6, 6.9, 7.9], "RPBE": [4.8, 6.2, 7.3], "range": [0.9, 0.7, 0.6], "range_without_RPBE": [0.9, 0.7, 0.6]}}}, "in_rev-vdW-DF2": {"apart": {"Pt(CH2)(CH3)(cod)*": "Pt to 2 Pt and 2 Si; C to 1 Si (×3)", "Pt(CH3)(cod)*": "Pt to 1 Pt and 1 Si; C to 1 Si", "CH2*": "C to 1 Pt and 1 Si"}, "along_the_path": {"before": {"eV_against_the_top_on_the_structures_mesh": -0.6, "parting_Pt1–C2_Å": 2.28, "bonded": "Pt to 1 Pt and 1 Si; C to 1 Si (×2)"}, "top": {"eV_against_the_top_on_the_structures_mesh": 0.0, "parting_Pt1–C2_Å": 3.59, "bonded": "Pt to 1 Pt and 1 Si; C to 1 Si (×2)"}, "after": {"eV_against_the_top_on_the_structures_mesh": -0.36, "parting_Pt1–C2_Å": 5.11, "bonded": "Pt to 1 Pt and 1 Si; C to 1 Pt and 1 Si; C to 1 Si"}}, "at_the_top": {"bonds_to_the_slab_Å": {"Pt1–Si(s)": [2.34], "Pt1–Pt(s)": [3.05], "C2–Si(s)": [1.78], "C19–Si(s)": [1.93]}, "own_bonds_Å": {"Pt1–C5": 2.11, "Pt1–C9": 2.12, "Pt1–C11": 2.27, "C9–C11": 1.44, "C11–C13": 1.51, "C13–C16": 1.54, "C16–C19": 1.54, "Pt1–C21": 2.14, "C19–C21": 1.53, "C21–C23": 1.53, "C9–C26": 1.52, "C23–C26": 1.54}, "bader_charge_e": -1.6, "bader_charges_e": {"Pt1": -0.04, "C2": -0.99, "C5": -0.17, "C9": -0.06, "C11": -0.1, "C13": 0.04, "C16": 0.04, "C19": -0.61, "C21": -0.01, "C23": 0.05, "C26": 0.05}, "work_function_eV": {"clean": 5.07, "with_it": 4.18}, "d_band_centre_of_the_bonded_atoms_when_clean_eV": -3.52, "largest_move_of_a_slab_atom_Å": 0.17, "wavenumbers_cm-1": "90i 45 50 62 99 114 125 147 151 192 214 235 235 271 285 295 312 324 366 424 473 493 556 594 611 648 667 672 687 719 749 756 790 829 837 850 871 934 955 982 997 1006 1039 1070 1086 1098 1144 1148 1170 1201 1204 1224 1256 1274 1305 1315 1316 1328 1343 1354 1388 1390 1392 1417 1433 1435 1458 2833 2886 2898 2912 2916 2927 2938 2958 2972 2981 2982 3004 3010 3014 3029 3031 3128", "structure_Å": "Pt1 0.00 0.00 1.68; C2 -1.77 -3.12 1.75; H3 -1.60 -3.93 2.47; H4 -2.38 -2.29 2.10; C5 -1.94 0.57 2.29; H6 -2.66 -0.06 1.74; H7 -2.07 0.40 3.37; H8 -2.16 1.62 2.06; C9 0.88 -0.52 3.54; H10 0.38 -1.44 3.88; C11 1.95 -0.73 2.60; H12 2.13 -1.77 2.33; C13 3.20 0.12 2.47; H14 3.91 -0.25 3.24; H15 3.67 -0.12 1.50; C16 3.12 1.65 2.62; H17 4.08 2.06 2.26; H18 3.06 1.93 3.68; C19 1.98 2.37 1.88; H20 2.04 3.44 2.18; C21 0.57 1.96 2.32; H22 -0.17 2.61 1.84; C23 0.38 1.95 3.85; H24 0.90 2.83 4.28; H25 -0.69 2.09 4.05; C26 0.86 0.65 4.52; H27 0.18 0.40 5.35; H28 1.85 0.76 4.97; Pt(s) 0.30 1.35 -1.04; Si(s) 1.21 -0.80 -0.15; Si(s) -1.32 -3.31 0.04; Si(s) 2.27 2.49 -0.03"}}, "run_times": ["a search for a fragment's poses with the learned potential PET-MAD (124 atoms): 1,917 s on 16 vCPUs (Intel Xeon).", "a search for a step's saddles with the learned potential PET-MAD (124 atoms): 1,973 s on 16 vCPUs (Intel Xeon).", "rev-vdW-DF2 search for a saddle and its ends in our DFT code, with the learned potential PET-MAD choosing the steps, 2 runs (124 atoms): 703 to 1,632 s each on 16 vCPUs (AMD EPYC, Intel Xeon).", "rev-vdW-DF2 relaxation of a slab in our DFT code (96 atoms): 43 s on 16 vCPUs (AMD EPYC).", "rev-vdW-DF2 single point on a slab in our DFT code, with a search for lower electronic states, 3 runs (96 to 124 atoms): 36 to 480 s each on 16 vCPUs (AMD EPYC, Intel Xeon).", "r²SCAN+rVV10 single point on a slab in our DFT code, with a search for lower electronic states, 2 runs (96 to 124 atoms): 139 to 411 s each on 16 vCPUs (AMD EPYC, Intel Xeon).", "optB88-vdW single point on a slab in our DFT code, with a search for lower electronic states, 2 runs (96 to 124 atoms): 39 to 50 s each on 16 vCPUs (AMD EPYC).", "RPBE single point on a slab in our DFT code, with a search for lower electronic states, 2 runs (96 to 124 atoms): 25 to 61 s each on 16 vCPUs (AMD EPYC, Intel Xeon).", "searches for saddles and their ends with a learned potential, and not DFT (124 atoms): 28 s on one shared H100.", "rev-vdW-DF2 force constants of an adsorbate by finite differences in our DFT code, 5 runs (124 atoms): 896 to 2,768 s each on 16 vCPUs (AMD EPYC, Intel Xeon)."]}